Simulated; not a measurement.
{"formula": "HfZr2Co2Pd2As4", "space_group": "Pm", "property": "orbital make-up of the electronic states", "method": {"name": "r²SCAN, with Löwdin's projections of the states", "program": "our DFT code", "known_error": "In our tests on 61 crystals, our DFT code and VASP agreed within 0.05 eV on a centre and 1 point on a share nine times in ten, but another choice of orbitals often changes a share by 10 to 60% of itself, and typically moves a centre by 0.1 eV, or by 0.3 for an early metal's d and 0.7 for a metal's p."}, "notes": ["Our DFT code projects the states on free atoms' orbitals, made orthogonal by Löwdin's method, and our own script averages over energy, so counts and shares are approximate.", "A shell's centre is the mean energy of the middle 80% of its filled states, over all its element's atoms, and its marks are the means around their 10% and 90% points. Its count includes its share of the bonds, so a formally empty shell has one too.", "Energies are from the Fermi level, and states are counted down to −12 eV, or −17 for Hf 5d, Zr 4d, As 4s and As 4p. A shell may have gaps between its marks, so its centre is a mean and needn't be a level. Weight in a distant band can pull a mark far out, and the centre too.", "Densities of states are of both spins, and are converged to about 5%, except beside narrow peaks and in dips. Those at the Fermi level are averaged over about 0.1 eV, so beside a steep edge they take in its tail.", "The rest of the states lies in shells that aren't named, such as most elements' outer s, or in no orbital, as between the atoms. Most metals' empty p shells aren't projected on, so their neighbours' counts and shares take in part of that weight.", "These states are calculated without spin–orbit coupling, which would split Hf 5d.", "The remaining notes are on the crystal's structure and ground state.", "r²SCAN puts the magnetic metals Cr, Fe and Co too low in energy beside many of their compounds, so one that has been made can seem unstable, most of all where that element is among its competing phases.", "r²SCAN can give a metal moments that are too large, or that the real one lacks, and can choose the wrong order."], "caution": "The crystal's structure or ground state is in some doubt; see the notes after the results.", "structure": {"cell": {"a": 6.555, "b": 3.889, "c": 7.33, "beta": 92.2}, "sites": [["Hf", "1a", 0, 0, 0], ["Zr", "1b", 0.054, 0.5, 0.6159], ["Zr", "1b", 0.5434, 0.5, 0.4716], ["Co", "1a", 0.8947, 0, 0.358], ["Co", "1b", 0.1499, 0.5, 0.2495], ["Pd", "1a", 0.3668, 0, 0.7413], ["Pd", "1b", 0.6724, 0.5, 0.8686], ["As", "1a", 0.2578, 0, 0.3925], ["As", "1a", 0.7703, 0, 0.6622], ["As", "1b", 0.2843, 0.5, 0.954], ["As", "1b", 0.7905, 0.5, 0.1934]], "relaxed_in": "r²SCAN", "starting_structure": "a calculated one from the Open Quantum Materials Database"}, "values": {"filled_shells": {"Hf 5d": {"electrons_per_atom": 3.1, "centre_eV": -3.1, "lower_mark_eV": null, "upper_mark_eV": -0.7}, "Zr 4d": {"electrons_per_atom": 3.1, "centre_eV": -2.84, "lower_mark_eV": -7.5, "upper_mark_eV": -0.6}, "Co 3d": {"electrons_per_atom": 7.9, "centre_eV": -2.03, "lower_mark_eV": -4.2, "upper_mark_eV": -0.7}, "Pd 4d": {"electrons_per_atom": 9.2, "centre_eV": -3.57, "lower_mark_eV": -5.4, "upper_mark_eV": -1.7}, "As 4s": {"electrons_per_atom": 1.5, "centre_eV": -12.14, "lower_mark_eV": -12.9, "upper_mark_eV": -8.1}, "As 4p": {"electrons_per_atom": 3.7, "centre_eV": -4.28, "lower_mark_eV": -6.3, "upper_mark_eV": -1.3}}, "states_at_the_fermi_level_per_eV_per_atom": 0.32, "mean_states_per_eV_per_atom_in_ranges_from_the_fermi_level": {"−1.5 to 0 eV": 0.72, "−0.3 to 0 eV": 0.31, "0 to 0.3 eV": 0.41, "0 to 1.5 eV": 0.49}, "shares_at_the_fermi_level_percent": {"Co 3d": 39, "Zr 4d": 26, "As 4p": 14, "Hf 5d": 8, "Pd 4d": 7, "As 4s": 1, "the rest": 5}, "states_at_the_fermi_level_per_eV_per_atom_of_its_element": {"Hf 5d": 0.29, "Zr 4d": 0.46, "Co 3d": 0.69, "Pd 4d": 0.13, "As 4s": 0.007, "As 4p": 0.13}}, "ground_state": {"method": "r²SCAN", "program": "our DFT code", "energy_above_hull_meV_per_atom": 36, "magnetic_order": "antiferromagnetic", "kind_of_order_is_decided_in_this_method": false}, "notes_on_the_results": {"notes": ["Part of Hf 5d lies far down, among the s bands, which pull its lower mark down to −8.5 eV, so that isn't given as a value.", "Within 1.5 eV of the Fermi level the density of states, per eV and atom and averaged over about 0.1 eV, is highest (1.07) at the lower end of that range. Within 1.5 eV of the Fermi level it is lowest (0.27) at +0.30 eV.", "The remaining notes are on the crystal's structure and ground state.", "The magnetic order is undecided, since the lowest states are too close to rank with confidence."]}, "run_times": {"this_property": ["Our DFT code, r²SCAN single point with density of states (22 atoms, 144 k-points, 833-point k-mesh for the density of states, spin-polarised): 17 min on 16 vCPUs (AMD EPYC)."]}}